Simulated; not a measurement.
{"formula": "HoAsO4", "space_group": "I4_1/amd", "property": "point defect", "of": {"defect": "interstitial H"}, "method": {"name": "HSE06 supercell at one k-point, with the atoms held where r²SCAN left them after a search in PBEsol, and corrected for its size", "program": "VASP 6.6.1, with our DFT code for the band gap and the permittivities, and pydefect 0.10.1 for the correction"}, "notes": ["Charges from +1 to −1 were calculated, in a supercell of 72 atoms whose images lie 9.9 Å apart. There, at one mean-value k-point, away from Γ, VASP relaxed ten defect structures with PBEsol, and then, with r²SCAN, the best at each charge that the defect held. A relaxation stops, often at its first step in the second functional, once it is predicted to gain under 4 meV more in the first or 8 meV in the second, and that gain is counted. One that runs out of steps may have up to 50 meV left. The size correction (after Kumagai and Oba) uses a static permittivity of 8.8 to 10.1 by axis.", "Only its likeliest places were calculated, so a lower one may have been missed. Only the nearest neighbours are listed, so longer bonds may be left out.", "The remaining notes are on the crystal's structure and ground state.", "Ho is calculated as trivalent, with its 4f electrons held in the core, so their moment and levels are left out. Its PAW file is pslibrary's, regenerated with an added f projector that was set by agreement with VASP.", "The gap in r²SCAN is usually too narrow, but the 4f levels that are left out, above all Pr's and Tb's, can really lie inside a wide gap, and make the real one narrower still."], "caution": "Some of these results are doubtful; see the notes after them.", "values": {"host_band_gap_eV": 6.07, "stable_charges": [1, -1], "transition_levels": [{"charges": "+1/-1", "above_valence_band_eV": 4.18, "below_conduction_band_eV": 1.89}]}, "structure": {"origin_choice": 2, "cell": {"a": 7.027, "c": 6.264}, "sites": [["Ho", "4a", 0, 0.75, 0.125], ["As", "4b", 0, 0.25, 0.375], ["O", "16h", 0, 0.068, 0.1995]], "relaxed_in": "r²SCAN", "starting_structure": "a calculated one from the Materials Project"}, "ground_state": {"method": "r²SCAN", "program": "our DFT code", "energy_above_hull_meV_per_atom": 0, "magnetic_order_without_4f_moments": "none"}, "notes_on_the_results": {"notes": ["VASP then ran HSE06 on four of the defect's structures and on the perfect cell, with the atoms held. Those are the states that were stable in r²SCAN or might become so, and the hybrid hasn't tested any other charge. The valence-band top is the perfect cell's highest level, moved by r²SCAN's step from its k-point to the true top, and the gap of 6.1 eV is HSE06's by our DFT code. The 4f electrons of Ho are held in the core, so any band edge, level or trapping that they would bring is left out.", "As the Fermi level rises through the gap, the defect's charge goes from +1 to −1. (+1/−1) lies 4.18 eV above the valence-band top and 1.89 eV below the conduction-band bottom. It takes more than one electron at once (negative U), and there the charge 0 lies 0.28 eV higher.", "Counting from the valence-band top, the study from r²SCAN's energies, in the same gap, has (+1/−1) at 4.11 eV.", "At a charge of +1, it has 1 O at 1.05 Å. At a charge of −1, it has 1 O at 0.98 Å, and one O atom has moved 0.9 Å towards it.", "In r²SCAN the lowest state at a charge of −1 came from the proton's own structure, and lies 0.72 eV below the best from the other starting structures. From +1 to that state the H stays bonded to O, and one As–O bond lengthens from 1.79 to 2.36 Å.", "HSE06 often makes so wide a gap too narrow, by a few tenths of an eV or, in the widest, by over 2 eV, so levels may lie further from one edge or both than is given, and one just inside the true gap may be missed.", "The remaining notes are on the crystal's structure and ground state.", "Only estimates put some other structures of this formula higher, so one may still be lower. They rest partly on a stored DFT result in our DFT code's r²SCAN+rVV10, shifted by a fit to the scale of our DFT code's r²SCAN, and partly on a structure that a learned potential relaxed, and DFT didn't."], "on_the_method": {"known_error": "This sort of defect wasn't checked systematically, but donors' levels deeper than 0.1 eV were 0.3 eV from measured ones on average, and anion vacancies' 0.5 eV."}}, "run_times": {"this_property": ["Our DFT code, r²SCAN single point (12 atoms, 4×4×4 k-mesh): 6 s on 4 vCPUs (AMD EPYC).", "Our DFT code, HSE06 single point with band energies (12 atoms, 32 k-points, bands at 2 k-points): 26 s on 16 vCPUs (AMD EPYC).", "Our DFT code, r²SCAN single point with band energies (12 atoms, 5×5×5 k-mesh, bands at 4 k-points): 6 s on 4 vCPUs (AMD EPYC).", "Our DFT code, r²SCAN DFPT Γ-point phonons, permittivity and Born charges with their ground state (12 atoms, 4×4×4 k-mesh, 4×4×4 k-mesh for the field's response in a reduced basis, 8×8×8 k-mesh for the sum of the electric susceptibility): 3.0 min on 16 vCPUs (AMD EPYC).", "pydefect, finite-size charge corrections, 14 runs: 2 to 3 s each on 4 vCPUs (AMD EPYC), summing to 35 s.", "Its runs, timed or not, include those on the perfect crystal, and the semilocal search for the defect's structures."]}}